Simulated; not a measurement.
{"formula": "Cu7Ag", "space_group": "P4/mmm", "property": "Bader charges", "method": {"name": "r²SCAN, with Bader's analysis of the density", "program": "our DFT code", "known_error": "In our tests on over 100 crystals, our DFT code's and VASP's mean charges of an element differed by 0.01 e in the median, and by about 0.3 e at most, in perchlorates, where our DFT code's match a calculation with all the electrons."}, "notes": ["Sites are numbered by element in the order of the structure's list, and are given only where an element's atoms differ by 0.05 e or more.", "A Bader charge is not an oxidation state: in a salt it's usually smaller, and in an alloy it also counts how the atoms share the space.", "Our own script averages the atoms' charges, and gives any maximum of the density on a bond between two like atoms of a non-metal or metalloid to those atoms.", "Electrons between the atoms, as in an electride, count as an atom's unless the density has a maximum there."], "values": {"mean_charges_e": {"Cu": 0.03, "Ag": -0.18}, "charges_of_unlike_sites_e": {"Cu1": -0.01, "Cu2": 0.07, "Cu3": 0.0, "Cu4": 0.03}, "mean_basin_volumes_Å3": {"Cu": 11.7, "Ag": 15.4}}, "structure": {"cell": {"a": 3.662, "c": 7.274}, "sites": [["Cu", "1a", 0, 0, 0], ["Cu", "1b", 0, 0, 0.5], ["Cu", "1c", 0.5, 0.5, 0], ["Cu", "4i", 0, 0.5, 0.2372], ["Ag", "1d", 0.5, 0.5, 0.5]], "relaxed_in": "r²SCAN", "starting_structure": "a calculated one from the Open Quantum Materials Database"}, "ground_state": {"method": "r²SCAN", "program": "our DFT code", "energy_above_hull_meV_per_atom": 57, "magnetic_order": "none"}, "notes_on_the_results": {"notes": ["The remaining notes are on the crystal's structure and ground state.", "Another structure of this formula, one from OQMD in space group Pmmm, lies 6 meV per atom below the crystal."]}, "run_times": {"this_property": ["Our DFT code, r²SCAN single point with Bader charges (8 atoms, 968 k-points): 24 s on 4 vCPUs (AMD EPYC)."]}}